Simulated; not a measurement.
{"formula": "Ta2Nb", "space_group": "P-3m1", "property": "Bader charges", "method": {"name": "r²SCAN, with Bader's analysis of the density", "program": "our DFT code", "known_error": "In our tests on over 100 crystals, our DFT code's and VASP's mean charges of an element differed by 0.01 e in the median, and by about 0.3 e at most, in perchlorates, where our DFT code's match a calculation with all the electrons."}, "notes": ["A Bader charge is not an oxidation state: in a salt it's usually smaller, and in an alloy it also counts how the atoms share the space.", "Our own script averages the atoms' charges, and gives any maximum of the density on a bond between two like atoms of a non-metal or metalloid to those atoms.", "Electrons between the atoms, as in an electride, count as an atom's unless the density has a maximum there.", "The values leave out spin–orbit coupling."], "values": {"mean_charges_e": {"Ta": -0.06, "Nb": 0.12}, "mean_basin_volumes_Å3": {"Ta": 18.5, "Nb": 17.1}}, "structure": {"cell": {"a": 4.67, "c": 2.866}, "sites": [["Ta", "2d", "1/3", "2/3", 0.3097], ["Nb", "1a", 0, 0, 0]], "relaxed_in": "r²SCAN", "starting_structure": "a calculated one from the Open Quantum Materials Database"}, "ground_state": {"method": "r²SCAN", "program": "our DFT code", "energy_above_hull_meV_per_atom": 0, "magnetic_order": "none"}, "run_times": {"this_property": ["Our DFT code, r²SCAN single point with Bader charges (3 atoms, 4,508 k-points): 19 s on 4 vCPUs (AMD EPYC)."]}}